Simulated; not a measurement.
{"formula": "Ba2SrSb2", "space_group": "P2_1/c", "property": "refractive index and optical absorption", "method": {"name": "r²SCAN+rVV10 by independent particles, moved to HSE06's gap, without excitons, local fields, phonons or spin–orbit coupling", "program": "dft", "known_error": "In our tests on 54 crystals with direct gaps over 1.2 eV, it missed the refractive index measured below the gap by 3% on average, while Abbe numbers were about a quarter too high, and absorption near the edge was often only half the measured."}, "notes": ["If p, d or f levels of Sb form a band edge, spin–orbit coupling mixes them, which can brighten a weak or forbidden transition, though not one that parity forbids, and can shrink the spread between polarisations.", "The onsets share the error of HSE06's gap. In our tests on 150 semiconductors to which it gave 1 to 4 eV, HSE06 missed the measured gap by 0.3 eV on average, and was up to about 1 eV too narrow in ionic ones.", "Coordinates of k are in the reciprocal axes of the conventional cell.", "The remaining notes are on the crystal's structure and ground state.", "The gap in r²SCAN+rVV10 is typically 20 to 30% too narrow, by our tests."], "caution": "Some of these results are doubtful; see the notes after them.", "values": {"refractive_index_at_long_wavelengths": 2.78, "electronic_permittivity": 7.72, "refractive_index_at_589_nm": 3.64, "refractive_index_at_589_nm_by_polarisation": {"nearly perpendicular to the bc plane": 3.51, "along b": 3.55, "at 9° from c": 3.86}, "birefringence_at_long_wavelengths": 0.051, "birefringence_at_589_nm": 0.349, "abbe_number": null, "onset_of_direct_absorption_at_1_per_μm_eV": 1.85, "onset_above_band_gap_eV": 0.06, "onset_of_direct_absorption_at_10_per_μm_eV": 2.19, "direct_absorption_at_589_nm_per_μm": 7.3, "efficiency_of_an_ideal_solar_cell_0.5_μm_thick_by_direct_absorption_percent": 24.6}, "structure": {"cell": {"a": 11.081, "b": 8.969, "c": 8.807, "beta": 94.94}, "sites": [["Ba", "4e", 0.0759, 0.2302, 0.0233], ["Ba", "4e", 0.313, 0.6992, 0.976], ["Sr", "4e", 0.3785, 0.1093, 0.8341], ["Sb", "4e", 0.1241, 0.5616, 0.2409], ["Sb", "4e", 0.3712, 0.0634, 0.2027]], "relaxed_in": "r²SCAN+rVV10", "starting_structure": "a calculated one from the Alexandria database"}, "ground_state": {"method": "r²SCAN+rVV10", "program": "dft", "energy_above_hull_meV_per_atom": 50, "magnetic_order": "none"}, "notes_on_the_results": {"notes": ["Every transition is moved up by 0.29 eV, which makes the least direct gap 1.85 eV, as in HSE06. The band gap in HSE06 is 1.79 eV, and without phonons nothing is absorbed between the two.", "The transition across r²SCAN+rVV10's least direct gap, at the zone-boundary point k = (0, 0.5, 0), is weak: its Kane energy 2|p|²/m is 0.91 eV, as a mean over polarisations. Several states lie at each end, and the Kane energy is summed over those at one end. The first transition at that point whose mean Kane energy is 1 eV or more lies 0.67 eV higher.", "Some polarisation reaches 1 per μm at 1.85 eV, and at 2.06 eV all of them do, a spread of 0.21 eV. The first polarisation lies at 17° from a and the last at 7° from c, 86° apart.", "Up to 9 eV, the mean ε₂, smoothed by 0.1 eV, has a peak of 11 at 3.1 eV.", "Light of 589 nm lies above the direct gap, so the index there is the real part of a complex one, which we haven't tested and which can change fast with the wavelength. The mean index rises by 0.2390 from 656 to 486 nm, for an Abbe number of 11.1, which doesn't count, since the crystal absorbs at or near those wavelengths.", "Sunlight (AM1.5G) offers 19.9 mA/cm² above the band gap of 1.79 eV, of which a film 500 nm thick on a mirror, with no reflection at its front, absorbs 17.9 by direct transitions. With only the radiative loss of a perfect absorber with that gap, a film's efficiency would be 24.6%.", "Spin–orbit coupling, which is left out, narrows the least direct gap by 0.05 eV, and may move the onsets by as much."]}, "run_times": {"this_property": ["HSE06 single point with band energies (20 atoms, 12 k-points, bands at 6 k-points): 33 s on 32 vCPUs (AMD EPYC).", "r²SCAN+rVV10 single point with independent-particle optics (20 atoms, 24 k-points, 12-point k-mesh for the optics, 323 bands, k·p interpolation between the k-points): 71 s on 16 vCPUs (AMD EPYC).", "r²SCAN+rVV10 single point with independent-particle optics (20 atoms, 24 k-points, 1 k-point for the optics, 106 empty bands): 38 s on 16 vCPUs (AMD EPYC).", "Together these used 47 vCPU-minutes."]}}